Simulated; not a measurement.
{"formula": "ScAl3C3", "space_group": "P6_3/mmc", "property": "band gap", "method": {"name": "HSE06, without phonons or spin–orbit coupling, but for the values that name the coupling", "program": "dft"}, "values": {"band_gap_eV": 0.74, "gap_type": "indirect", "valence_top_at": "Γ", "conduction_bottom_at": "M", "least_direct_gap_eV": 2.31, "least_direct_gap_at": "M", "band_gap_with_spin_orbit_eV": 0.74}, "structure": {"cell": {"a": 3.346, "c": 16.722}, "sites": [["Sc", "2a", 0, 0, 0], ["Al", "2c", "1/3", "2/3", 0.25], ["Al", "4f", "1/3", "2/3", 0.6295], ["C", "2d", "1/3", "2/3", 0.75], ["C", "4f", "1/3", "2/3", 0.0869]], "relaxed_in": "r²SCAN", "starting_structure": "a calculated one from the Materials Project"}, "ground_state": {"method": "r²SCAN", "program": "dft", "energy_above_hull_meV_per_atom": 0, "band_gap_eV": 0.29, "magnetic_order": "none"}, "notes_on_the_results": {"notes": ["Spin–orbit coupling doesn't change the gap in r²SCAN on this structure, and so is taken not to change HSE06's.", "The remaining notes are on the crystal's structure and ground state.", "The crystal's relaxation began in space group P6_3mc with 14 atoms in the primitive cell, and ended within 0.03 Å of the higher symmetry of space group P6_3/mmc."], "on_the_method": {"known_error": "In our tests on 27 semiconductors to which it gave under 1 eV, HSE06 missed the measured gap by 0.2 eV on average."}}, "run_times": {"this_property": ["HSE06 single point (14 atoms, 128 k-points): 12 s on 16 vCPUs (AMD EPYC).", "r²SCAN+SOC single point with band energies (14 atoms, 128 k-points, with a search for the band edges over many further k-points): 9 s on 16 vCPUs (AMD EPYC).", "Together these used 5.6 vCPU-minutes.", "Of these, the runs added for a study of the band edges with spin–orbit coupling (methods run: r²SCAN+SOC) used 2.4 vCPU-minutes.", "A calculation may also rest on runs that weren't added for it."]}}